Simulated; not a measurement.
{"formula": "RhAs4", "space_group": "P2_1/c", "property": "band gap", "method": {"name": "HSE06, without phonons or spin–orbit coupling", "program": "dft", "known_error": "In our tests HSE06 closed several narrow gaps, of up to 0.3 eV, and an optical one of 0.75 eV. A zero can also be false where the real crystal has a lower symmetry."}, "values": {"band_gap_eV": 0.0}, "structure": {"cell": {"a": 5.185, "b": 5.152, "c": 7.28, "beta": 101.13}, "sites": [["Rh", "2a", 0, 0, 0], ["As", "4e", 0.2093, 0.1843, 0.7474], ["As", "4e", 0.3666, 0.6681, 0.073]], "relaxed_in": "r²SCAN", "starting_structure": "a calculated one from the Alexandria database"}, "ground_state": {"method": "r²SCAN", "program": "dft", "energy_above_hull_meV_per_atom": 108, "band_gap_eV": 0.0, "magnetic_order": "none"}, "run_times": {"this_property": ["HSE06 single point with band energies (10 atoms, 90 k-points, bands at 10 k-points): 93 s on 16 vCPUs (Intel Xeon)."]}}